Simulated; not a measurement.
{"formula": "Ba2LaInTe4", "space_group": "P2/m", "property": "band gap under pressure", "method": {"name": "r²SCAN+rVV10, from cells of slightly less and more volume with the shape and atoms relaxed, at 0 K", "program": "dft", "known_error": "In our tests of r²SCAN on nine mostly stiff crystals without moments, the gap's dE/d ln V was on average 1.0 eV from the measured one and its dE/dP 7 meV per GPa, though a soft crystal's error per GPa can be many times that."}, "notes": ["The slopes leave out spin–orbit coupling, which can change them."], "caution": "The crystal's structure or ground state is in some doubt; see the notes after the results.", "structure": {"cell": {"a": 8.156, "b": 4.807, "c": 8.488, "beta": 108.87}, "sites": [["Ba", "1a", 0, 0, 0], ["Ba", "1f", 0, 0.5, 0.5], ["La", "1e", 0.5, 0.5, 0], ["In", "1g", 0.5, 0, 0.5], ["Te", "2m", 0.2714, 0, 0.764], ["Te", "2n", 0.2665, 0.5, 0.242]], "relaxed_in": "r²SCAN+rVV10", "starting_structure": "a calculated one from the Alexandria database"}, "values": {"gap_slope_with_pressure_meV_per_GPa": -140, "gap_slope_with_log_volume_eV": 4.73, "least_direct_gap_slope_with_log_volume_eV": 3.98, "hydrostatic_bulk_modulus_GPa": 33.8}, "ground_state": {"method": "r²SCAN+rVV10", "program": "dft", "energy_above_hull_meV_per_atom": 97, "band_gap_eV": 0.19, "band_gap_with_spin_orbit_eV": 0.16, "magnetic_order": "none"}, "notes_on_the_results": {"notes": ["With 1% less and more volume (steps of 0.01 in ln V), and the shape and atoms relaxed, the pressure changes by +0.34 and −0.33 GPa, which is a bulk modulus of 33.8 GPa. Each 1% of volume changes a by 0.38%, b by 0.35% and c by 0.27%, and the angles too.", "The r²SCAN+rVV10 gap changes by −47 meV when squeezed and by +47 meV when stretched, so dE/d ln V is 4.73 eV and dE/dP is −140.1 meV per GPa.", "The least direct gap changes by −40 meV when squeezed and by +40 meV when stretched, so its dE/d ln V is 3.98 eV and its dE/dP is −117.9 meV per GPa.", "The remaining notes are on the crystal's structure and ground state.", "In r²SCAN+rVV10, a gap as narrow as this crystal's is often half the real one, or less."]}, "run_times": {"this_property": ["r²SCAN+rVV10 relaxation in a fixed cell, 7 runs (8 atoms, 120 k-points): from 8 s (1 step) to 16 s (4 steps) on 16 vCPUs, summing to 83 s.", "r²SCAN+rVV10 single point with band energies, 3 runs (8 atoms, 80 k-points): from 12 s (bands at 139 k-points) to 18 s (bands at 148 k-points) on 16 vCPUs, summing to 42 s.", "Together these used 33 vCPU-minutes."]}}